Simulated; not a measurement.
{"what": "Modifying a surface, as before an etch: added HBr, on bare α-MoO₃(010)", "coverage": "9 HBr molecules in the cell, which is 7.0 per nm², or 1 for each (1×1) cell of the unreconstructed face", "series": "The coverage changes, through 1, 2, 4, 7, 9 and 14 in the cell.", "method": "Plane-wave PAW DFT in our DFT code, with a smooth cutoff centred on 570 eV, a Γ-centred 2×2 mesh, a dipole correction, and Gaussian smearing of 0.02 eV, extrapolated to zero. Slabs and gases were relaxed in r²SCAN+rVV10. RPBE, rev-vdW-DF2 and HSE06 are single points on the r²SCAN+rVV10 structures and lattice, and of those only rev-vdW-DF2 has dispersion. The cell keeps the untreated lattice, so a modified layer can be strained. Energies have no zero-point, thermal or spin–orbit terms, and none is a barrier. Each slab's energy had a search for lower electronic states, spin-polarised ones included (a lighter one in HSE06). Each gas is the lowest of a few shapes, in each functional's own lowest spin, which needn't be the measured ground state.", "starting_surface": "Mo₁₈O₅₄, over 129.2 Å². The slab was cut from the bulk crystal, with one double layer of octahedra, of which the lower Mo and two in three of their O are held. The face's indices are those of the setting Pbnm. The slab is one sheet, which is too thin for a step that removes Mo.", "search": "Basin hopping with short anneals, on the learned potentials PET-MAD-XS and PET-MAD-S (1.6), which have no spin, tried 18,957 structures, with the added atoms on the surface, in its bonds and beneath it. From the lowest, 200 more were tried on another learned potential. The lowest structures at a neighbouring coverage (after a further search) and with other added elements were also tried here, first on a learned potential. The surface's own atoms could move, but none was added or lost. A structure didn't count if a molecule had come off (but for a hydride that hydrogen bonds hold), if two like added atoms had bonded, if one lay among the held atoms, or if it stood over 6 Å above the starting top. DFT calculated 22 of them and relaxed 18, with PET-MAD-S choosing the optimiser's steps. The lowest in this cell needn't be the real surface's form, nor one that it can reach.", "known_errors": "This surface's values haven't been checked against measurements. On elemental metals, r²SCAN+rVV10 overbound 14 measured adatoms by a mean 12% of their bonds (0.41 eV), and RPBE erred by 5%. Against nine measured enthalpies of reactions among main-group gases, the bare electronic energies were off by a mean 2% (0.16 eV) in r²SCAN+rVV10, 8% in RPBE, 5% in rev-vdW-DF2 and 2% in HSE06. Against four of tungsten's fluorides, which also lack spin–orbit coupling, r²SCAN+rVV10 overbound by a mean 7% (0.9 eV). Removal energies haven't been checked against measurements, and aren't etch rates. They can jump by several eV between coverages, with how well the hole heals. Of about 1,600 whose remaining atoms another calculation also reached, a fifth were over 10% lower with the rest in its lowest known form. RPBE's removal energies can be far below the others'. In one test each on Si, TiN and HfO₂, relaxing the slabs in RPBE at its own volume raised them by 1, 5 and 19% (up to 0.65 eV), which closed under a fifth of that difference. A second search, twice as hard and from another seed, ended over 0.05 eV a cell above or below the first in 3 of 78 plain overlayers, and in 33 of 76 rebuilt layers. Those 33 differed by a median 3% of the mean reaction energy (0.04 eV), and four by over 10%. On the same structures and one k-point, VASP differed from our DFT code by a mean 0.7% in both 173 reaction energies (0.01 eV) and 100 removal energies (0.03 eV). Lower structures can still have been missed. A rebuilt layer's shift of levels depends on the structure that its search ended in, which all the methods share. In 76 such layers a second search moved it by a mean 22% (0.24 eV) in r²SCAN+rVV10, and by up to 2 eV, with a change of sign. It moved 78 plain overlayers' shifts by a mean 4%, and seven of those by 0.05 to 0.5 eV.", "lowest_structure_in_r²SCAN+rVV10": "Back bonds broken in the cell: 9. Added atoms that lie beneath a neighbour, other than H on N, O or a halogen: 3. Atoms other than H, N, O, S and halogens that lie over 1.2 Å from the starting places that they best match: 3 Mo (up to 4.7 Å; 3 lifted by over 1.5 Å, and at most 3.5). Still whole: 0 of the 9 HBr. Formed, and still on the surface: 3 H₂O.", "reaction_energies_eV (negative is downhill)": [{"reaction": "HBr(g) → HBr(surface, split or whole)", "mean_from_the_starting_surface": {"r²SCAN+rVV10": -0.53, "RPBE": -0.1, "rev-vdW-DF2": -0.49, "HSE06": -0.29}, "methods_on_its_sign": "they agree", "mean_from_7_to_9_in_the_cell": {"r²SCAN+rVV10": -0.87, "RPBE": 0.1, "rev-vdW-DF2": -0.76, "HSE06": -0.37}}], "taking_off_an_atom": {"about": "The energy to take one atom of the surface into the gas, alone or with ligands from within 5 Å. PET-MAD-S ranked up to 12 unlike atoms that have enough within that reach, mostly with only their own and the nearest others, and DFT relaxed what the easiest of those left behind. That had no further search, so each value is an upper bound on its reaction's energy in this cell. A lone atom was taken from a modified site. Bonds and moves are net changes, since a like atom can drop into the hole. Only these products were tried.", "from_this_surface": [{"leaves_as": "H₂O(g)", "its_unpaired_electrons_in_r²SCAN+rVV10": 0, "energy_eV": {"r²SCAN+rVV10": 0.92, "RPBE": 0.11, "rev-vdW-DF2": 0.82, "HSE06": 0.52}, "methods_on_the_sign": "they agree", "its_ligands": "It had 2 of its 2 ligands already.", "atoms_tried": 2, "largest_move_of_the_rest_Å": 0.31}]}, "the_modified_layer": {"about": "All in r²SCAN+rVV10, as means over each group. For the surface's own atoms, two numbers are the values before and after the modification. Bonds are judged by distance. A back bond joins two of the starting surface's atoms, other than H and terminal groups, and counts as broken once it's 25% longer or another atom has gone into it. ICOHP (more negative for a stronger covalent bond, and not a bond energy) and the bond order ICOBI come from our DFT code's own, still provisional projection, and compare only between bonds of the same elements. Bader's charges are left out where their basins are in doubt. Löwdin's depend on the projection, and show only trends.", "added_atoms": [{"atoms": "6 Br, bonded to 1 Mo", "height_over_those_Å": 1.5, "Bader_charge_e": -0.32, "Löwdin_charge_e": -0.14, "Br–Mo": {"length_Å": 2.444, "ICOHP_eV": -4.12, "ICOBI": 0.93}}, {"atoms": "3 Br, bonded to 1 Mo, with at least one of those over 0.6 Å above it", "height_over_those_Å": -0.82, "Bader_charge_e": -0.3, "Löwdin_charge_e": -0.13, "Br–Mo": {"length_Å": 2.452, "ICOHP_eV": -3.92, "ICOBI": 0.9}}, {"atoms": "9 H, bonded to 1 O", "height_over_those_Å": -0.14, "Bader_charge_e": 0.64, "Löwdin_charge_e": 0.4, "H–O": {"length_Å": 0.997, "range_Å": [0.97, 1.05], "ICOHP_eV": -8.98, "ICOBI": 0.7}}], "lowest_and_highest_added_atom_over_the_starting_top_Å": [-1.88, 4.16], "mean_distance_to_the_nearest_like_added_atom_Å": {"H": 1.69, "Br": 3.47}, "the_surface's_atoms": [{"atoms": "3 lifted Mo, bonded to 3 Br of the added atoms", "rise_Å": 3.52, "Bader_charge_e": [2.8, 2.39], "change_of_Löwdin_charge_e": -0.4, "back_bonds_an_atom": {"before": 4.0, "kept": 1.0, "broken": 3.0}, "kept_back_bonds": {"to": "O", "length_Å": [2.18, 1.708], "ICOHP_eV": [-2.73, -10.21], "ICOBI": [0.293, 1.606]}}, {"atoms": "3 O, bonded to 1 H of the added atoms", "rise_Å": -0.04, "Bader_charge_e": [-1.13, -1.21], "change_of_Löwdin_charge_e": 0.01, "back_bonds_an_atom": {"before": 2.0, "kept": 1.0, "broken": 1.0, "new": {"Mo": 1.0}}, "kept_back_bonds": {"to": "Mo", "length_Å": [1.938, 1.934], "ICOHP_eV": [-5.21, -5.3], "ICOBI": [0.686, 0.726]}}, {"atoms": "3 O, bonded to 2 H of the added atoms", "rise_Å": -1.46, "Bader_charge_e": [-0.7, -1.2], "change_of_Löwdin_charge_e": -0.3}], "broken_back_bonds_in_the_cell": 9, "held_by_hydrogen_bonds_alone": {"H₂O": 3}}, "levels_eV": {"about": "The edges are the highest filled and lowest empty levels on the mesh, from the vacuum over the top face. The whole slab's are often states of its untreated back, so the upper half's take only levels with a third or more of their weight above about the starting slab's middle, and can jump by 1 eV or more as a level crosses that share. They are a thin slab's, which may be surface states, and aren't the bulk's ionisation energy or electron affinity.", "edges": {"r²SCAN+rVV10": {"before": {"whole_slab": [-8.9, -6.58], "upper_half": [-8.9, -6.58]}, "after": {"whole_slab": [-7.38, -6.08], "upper_half": [-7.38, -6.08]}}, "HSE06": {"before": {"whole_slab": [-9.62, -6.35], "upper_half": [-9.62, -6.35]}, "after": {"whole_slab": [-7.83, -5.9], "upper_half": [-7.83, -5.9]}}}, "rise_of_the_vacuum_level_over_the_held_atoms'_potential": {"r²SCAN+rVV10": -1.37, "RPBE": -1.31, "rev-vdW-DF2": -1.39, "HSE06": -1.39}}, "other_structures": {"others_that_r²SCAN+rVV10_relaxed_to_within_0.01_to_0.2_eV_a_cell": 5, "some_with_other_sites_or_bonds (which needn't be the next lowest)": [{"r²SCAN+rVV10_energy_above_this_one_eV_a_cell": 0.32, "added_atoms": "9 H bonded to 1 O; 6 Br bonded to 1 Mo; 3 Br bonded to 1 Mo, with at least one of those over 0.6 Å above it. Broken bonds of the surface's own: 8."}, {"r²SCAN+rVV10_energy_above_this_one_eV_a_cell": 0.58, "added_atoms": "9 H bonded to 1 O; 7 Br bonded to 1 Mo; 2 Br bonded to 1 Mo, with at least one of those over 0.6 Å above it. Broken bonds of the surface's own: 9. New ones: 1."}, {"r²SCAN+rVV10_energy_above_this_one_eV_a_cell": 2.38, "added_atoms": "5 Br bonded to 1 H; 5 H bonded to 1 Br; 4 Br held by hydrogen bonds alone; 4 H bonded to 1 O. Broken bonds of the surface's own: 1. New ones: 1."}]}, "structure": {"about": "Relaxed in r²SCAN+rVV10, in Cartesian Å, and without its 9 deepest atoms.", "cell": [[11.036, 0.0, 0.0], [0.0, 11.71, 0.0], [0.0, 0.0, 26.0]], "added": ["Br 10.59 3.89 12.39", "Br 10.59 7.79 12.39", "Br 10.58 11.69 12.39", "Br 2.65 0.02 10.79", "Br 2.65 3.92 10.79", "Br 2.66 7.82 10.79", "Br 9.09 7.82 9.27", "Br 9.09 3.92 9.27", "Br 9.09 0.01 9.27", "H 8.80 2.27 6.39", "H 8.80 6.17 6.39", "H 8.80 10.06 6.38", "H 6.99 3.09 6.37", "H 6.99 7.00 6.37", "H 6.99 10.90 6.37", "H 7.59 9.06 6.35", "H 7.60 5.15 6.35", "H 7.61 1.25 6.34"], "others": ["Mo 0.34 7.49 10.09", "Mo 0.34 3.59 10.09", "Mo 0.34 11.39 10.09", "O 0.35 5.78 10.09", "O 0.35 9.68 10.08", "O 0.34 1.88 10.08", "O 0.90 11.69 8.28", "O 0.89 3.88 8.28", "O 0.89 7.79 8.28", "O 4.58 7.87 8.21", "O 4.58 3.97 8.21", "O 4.58 0.07 8.21", "O 7.93 2.07 6.76", "O 7.93 5.97 6.76", "O 7.93 9.88 6.76", "Mo 4.56 8.06 6.55", "Mo 4.56 4.16 6.55", "Mo 4.56 0.25 6.55", "Mo 0.85 4.16 6.45", "Mo 0.85 8.06 6.45", "Mo 0.85 0.26 6.45", "O 0.96 9.79 6.43", "O 0.96 1.98 6.43", "O 0.96 5.88 6.43", "O 4.59 9.80 6.33", "O 4.59 5.89 6.33", "O 4.59 1.99 6.33", "O 10.21 11.69 6.06", "O 10.21 7.78 6.06", "O 10.21 3.88 6.06", "O 2.75 3.85 6.00", "O 2.75 7.76 6.00", "O 2.75 11.66 6.00", "O 6.39 7.77 5.99", "O 6.39 3.86 5.99", "O 6.39 11.67 5.99", "O 0.93 0.01 4.30", "O 0.93 7.81 4.30", "O 0.93 3.91 4.30", "O 4.57 3.90 4.17", "O 4.57 11.71 4.17", "O 4.57 7.81 4.17", "O 8.29 11.67 4.06", "O 8.29 3.87 4.06", "O 8.29 7.77 4.06", "O 2.75 1.87 3.88", "O 2.75 5.77 3.88", "O 2.75 9.67 3.88", "O 6.43 1.87 3.88", "O 6.43 5.77 3.88", "O 6.43 9.67 3.88", "O 10.11 1.87 3.88", "O 10.11 5.77 3.88", "O 10.11 9.67 3.88", "Mo 2.75 3.60 3.66", "Mo 2.75 7.51 3.66", "Mo 2.75 11.41 3.66", "Mo 6.43 3.60 3.66", "Mo 6.43 7.51 3.66", "Mo 6.43 11.41 3.66", "Mo 10.11 3.60 3.66", "Mo 10.11 7.51 3.66", "Mo 10.11 11.41 3.66"]}, "run_times": ["r²SCAN+rVV10 relaxation of the starting surface in our DFT code, with other functionals' single points (72 atoms): 564 s on 16 vCPUs (AMD EPYC).", "r²SCAN+rVV10 relaxations of a gas in our DFT code, with other functionals' single points, 2 runs (2 to 3 atoms): 320 to 800 s each on 8 vCPUs (AMD EPYC).", "relaxations with the treatment undone, on the learned potential PET-MAD-S (1.6): 23 s on 16 vCPUs (AMD EPYC 9755).", "HSE06 single points in our DFT code, from r²SCAN+rVV10's states (72 atoms): 723 s on 32 vCPUs (AMD EPYC 9755).", "basin hopping on the learned potentials PET-MAD-XS and PET-MAD-S (1.6), 5 runs (90 atoms): 1,948 to 3,545 s each on 16 vCPUs (AMD EPYC, Intel Xeon).", "random changes to structures, with no calculation: 6 s on 4 vCPUs (Intel Xeon).", "relaxations with a learned potential, and not DFT, 4 runs (90 atoms): 2 to 30 s each on one shared H100.", "r²SCAN+rVV10 relaxations of a coverage's candidates in our DFT code, with other functionals' single points, 3 runs (90 atoms): 1,329 to 4,400 s each on 16 vCPUs (AMD EPYC, AMD EPYC 9755, Intel Xeon 6975P-C).", "r²SCAN+rVV10 relaxations of the surfaces that products leave behind, in our DFT code, with other functionals' single points (87 atoms): 496 s on 16 vCPUs (AMD EPYC).", "HSE06 single points in our DFT code, from r²SCAN+rVV10's states (90 atoms): 76 s on one H100."]}